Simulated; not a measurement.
{"formula": "CrNb4S8", "space_group": "P6_3/mmc", "property": "pair of antisites", "of": {"defect": "Cr and Nb on each other's sites", "charge": 0}, "method": {"name": "r²SCAN supercell, relaxed in a fixed cell", "program": "dft", "known_error": "It wasn't checked against measurement; in our tests larger cells changed it by up to 0.52 eV, and may change it by more where the two atoms aren't neighbours or leave their sites."}, "notes": ["Two nearby atoms of unlike elements, from among Cr and Nb, were exchanged in an antiferromagnetic supercell of 104 atoms that repeats every 13.4 Å, and all atoms were relaxed in the fixed cell.", "An element's sites are numbered in the order in which the structure lists them.", "The remaining notes are on the crystal's structure and ground state.", "Without a U, r²SCAN can turn an insulating sulfide or selenide with moments into a metal, as r²SCAN did GaV₄S₈ in our tests, though most such metals had no gap in HSE06 either.", "r²SCAN can give a metal moments that are too large, or that the real one lacks, and can choose the wrong order."], "structure": {"cell": {"a": 6.682, "c": 12.106}, "sites": [["Cr", "2a", 0, 0, 0], ["Nb", "2b", 0, 0, 0.25], ["Nb", "6h", 0.4937, 0.9874, 0.25], ["S", "4f", "1/3", "2/3", 0.1185], ["S", "12k", 0.1661, 0.3322, 0.6212]], "relaxed_in": "r²SCAN", "starting_structure": "a calculated one from the Materials Project"}, "values": {"energy_to_exchange_two_nearby_atoms_eV": 1.8}, "ground_state": {"method": "r²SCAN", "program": "dft", "energy_above_hull_meV_per_atom": 0, "magnetic_order": "antiferromagnetic"}, "notes_on_the_results": {"notes": ["The cheapest pair is Cr–Nb1 (3.03 Å), whose exchange takes 1.80 eV.", "The mean distance to the atoms that were nearest to each site goes from 2.42 to 2.47 Å with Nb on Cr's site (6 S) and from 2.47 to 2.38 Å with Cr on Nb1's site (6 S).", "The exchanged atoms' moments: Nb −0.8 μB, against +0.1 on its own site; Cr −1.8 μB, against −2.7 on its own site. Each is counted in a sphere whose size follows the atom's shortest bond, so part of a change can come from that. It has a net moment of 0.46 μB.", "A learned potential (PET-OMat) gave DFT its first guesses, and found no other low minimum by pushing the atoms around this pair, leaving aside any in which it goes back. Also relaxed: Cr–Nb2 (4.51 Å), 0.20 eV higher; another Cr–Nb2 (4.51 Å), 0.22 eV higher. That comparison is only on the relaxation's coarser k-points."]}, "run_times": {"this_property": ["The learned potential PET-OMat, relaxations of a supercell with an antisite pair (104 atoms, 3 defect positions): 27 s on 16 vCPUs (AMD EPYC).", "r²SCAN relaxation in a fixed cell, 4 runs (104 atoms, 2×2×2 k-mesh, spin-polarised): from 1.8 min (4 steps) to 3.8 min (6 steps) on 16 vCPUs (AMD EPYC), summing to 11 min.", "r²SCAN single point, 9 runs (spin-polarised): from 18 s (52 atoms, 16 k-points) to 12 min (104 atoms, 96 k-points) on 16 vCPUs (AMD EPYC), summing to 25 min.", "Together these used 9.7 vCPU-hours.", "Its runs, timed or not, include those on the perfect crystal."]}}